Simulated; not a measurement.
{"formula": "Rb2PbCl6", "space_group": "Fm-3m", "property": "Bader charges", "method": {"name": "r²SCAN+rVV10, with Bader's analysis of the density", "program": "our DFT code", "known_error": "In our tests on over 100 crystals, our DFT code's and VASP's mean charges of an element differed by 0.01 e in the median, and by about 0.3 e at most, in perchlorates, where our DFT code's match a calculation with all the electrons."}, "notes": ["A Bader charge is not an oxidation state: in a salt it's usually smaller, and in an alloy it also counts how the atoms share the space.", "Our own script averages the atoms' charges, and gives any maximum of the density on a bond between two like atoms of a non-metal or metalloid to those atoms.", "The values leave out spin–orbit coupling.", "The remaining notes are on the crystal's structure and ground state.", "The gap of a halide in r²SCAN+rVV10 is typically 25 to 35% too narrow, by our tests."], "values": {"mean_charges_e": {"Rb": 0.89, "Pb": 1.75, "Cl": -0.59}, "mean_basin_volumes_Å3": {"Rb": 28.2, "Pb": 16.0, "Cl": 31.3}}, "structure": {"cell": {"a": 10.131}, "sites": [["Rb", "8c", 0.25, 0.25, 0.25], ["Pb", "4a", 0, 0, 0], ["Cl", "24e", 0.2499, 0, 0]], "relaxed_in": "r²SCAN+rVV10", "starting_structure": "a measured one from the Crystallography Open Database"}, "ground_state": {"method": "r²SCAN+rVV10", "program": "our DFT code", "energy_above_hull_meV_per_atom": 0, "magnetic_order": "none"}, "run_times": {"this_property": ["Our DFT code, r²SCAN+rVV10 single point with Bader charges (9 atoms, 6×6×6 k-mesh): 14 s on 4 vCPUs (AMD EPYC)."]}}